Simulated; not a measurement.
{"formula": "Pt2SbTe3", "space_group": "P-3m1", "property": "relaxed structure and formation energy", "method": {"name": "r²SCAN+rVV10", "program": "our DFT code", "known_error": "On layered crystals in our tests, it missed measured formation enthalpies by 0.08 eV per atom and volumes by 1.9% on average. Its competing phases and elements may have used any of our builds. Put on one zero, their energies agreed within 0.13 meV per atom in nine of ten, but about one magnetic run in fifty ended in another state."}, "notes": ["A learned potential took the relaxation's first steps, and DFT finished it. No distortion of lower symmetry was looked for, except any that an order of spins or orbitals brings, so the crystal may be unstable against one.", "The values with spin–orbit coupling rest on a further run, with no atom moved. All the others leave it out. In our tests on six compounds, our DFT code and VASP differed by 0.01 eV per atom on average in the coupling's effect on the formation energy.", "The hull is built from a list of measured and predicted phases of these elements, in the same method. Most of those were relaxed by a learned potential and then loosely by DFT, which in a few left the potential's cell as it was.", "In our tests the cohesive energies of 22 transition metals missed by 0.4 eV per atom on average, and a compound carries its elements' errors in proportion.", "The states at the Fermi level are averaged over about 0.1 eV.", "A label such as Pt1 counts that element's sites, in the structure's order.", "The formation energy is relative to fcc Pt, rhombohedral Sb and trigonal Te.", "Our list of phases has no other structure of this formula, so none was compared."], "values": {"formation_energy_eV_per_atom": -0.411, "energy_above_hull_meV_per_atom": 42, "cohesive_energy_eV_per_atom": 4.17, "band_gap_eV": 0.0, "states_at_fermi_level_per_eV_per_atom": 0.32, "unenhanced_sommerfeld_coefficient_mJ_per_K2_per_mol_of_atoms": 0.75, "density_g_per_cm3": 10.13, "volume_Å3_per_atom": 24.44, "magnetic_order": "none", "formation_energy_with_spin_orbit_eV_per_atom": -0.389, "band_gap_with_spin_orbit_eV": 0.0, "states_at_fermi_level_with_spin_orbit_per_eV_per_atom": 0.32, "dimensions_of_bonding": 2, "is_polar": false, "nearest_neighbours_Å": {"Pt–Te": 2.67, "Pt–Sb": 2.73}, "neighbours": {"Pt1": "6 Te at 2.73 Å [PtTe₆ octahedron, angles 82 to 98°]", "Pt2": "4 Te at 2.67 Å and 2 Sb at 2.73 Å", "Sb": "3 Pt at 2.73 Å and 3 Te at 3.34 Å [3 more Te at 3.57 Å]", "Te": "3 Pt (2 at 2.67 and 1 at 2.73 Å) and 1 Sb at 3.34 Å"}, "lowest_mixture_of_other_formulas": [{"formula": "PtTe2", "space_group": "P-3m1", "share_of_atoms": 0.75, "formation_energy_eV_per_atom": -0.427, "structure_is_from": "the Materials Project"}, {"formula": "PtSb2", "space_group": "Pa-3", "share_of_atoms": 0.25, "formation_energy_eV_per_atom": -0.53, "structure_is_from": "the Materials Project"}], "energy_above_that_mixture_meV_per_atom": 42}, "structure": {"cell": {"a": 8.087, "c": 5.18}, "sites": [["Pt", "1a", 0, 0, 0], ["Pt", "3e", 0.5, 0, 0], ["Sb", "2d", "1/3", "2/3", 0.2723], ["Te", "6i", 0.1702, 0.8298, 0.7433]], "relaxed_in": "r²SCAN+rVV10", "before_relaxation": {"source": "a calculated one from the Alexandria database", "space_group": "P-3m1", "cell": {"a": 8.189, "c": 5.223}, "sites": [["Pt", "1a", 0, 0, 0], ["Pt", "3e", 0.5, 0, 0], ["Sb", "2d", "1/3", "2/3", 0.271], ["Te", "6i", 0.1704, 0.8296, 0.745]]}}, "notes_on_the_results": {"notes": ["Through its 6 Te, Pt1 shares edges with 6 Pt, and corners with 6 Sb. Through its 4 Te, Pt2 shares edges with 2 Pt and 2 Sb, and corners with 4 Pt (Pt–Te–Pt 99°). Through its 3 Te, Sb shares edges with 3 Pt, and corners with 3 Pt.", "The strongest bonds, judged by their lengths, form layers, and the shortest contact between those is Sb–Te at 3.34 Å. The longer bonds between the layers would make it count as three-dimensional if all were about 0.1 Å shorter, so calling it layered says little about how firmly the layers hold.", "No lower state came from starting with parallel or opposed spins."]}, "run_times": {"relaxation_and_ground_state": ["The learned potential PET-MAD, first guess at the structure, which DFT may not use (12 atoms): 12 s on 4 vCPUs (AMD EPYC).", "Our DFT code, r²SCAN+rVV10 single point, 2 runs (12 atoms): 10 s (144 k-points, light settings) and 19 s (36 k-points, spin-polarised) on 4 vCPUs (AMD EPYC).", "Our DFT code, r²SCAN+rVV10 single point, 7 runs (spin-polarised, light settings): from 7 s (12 atoms, 144 k-points) to 63 s (24 atoms, 72 k-points) on 16 vCPUs, summing to 2.2 min.", "Our DFT code, r²SCAN+rVV10 relaxation, 2 runs (12 atoms): 12 s (288 k-points, 5 steps) and 14 s (175 k-points, 7 steps) on 16 vCPUs (AMD EPYC).", "Our DFT code, r²SCAN+rVV10 single point with band energies (12 atoms, 180 k-points, bands at 123 k-points): 17 s on 16 vCPUs (AMD EPYC).", "Our DFT code, r²SCAN+rVV10 single point with density of states (12 atoms, 72 k-points, 576-point k-mesh for the density of states): 8 s on 16 vCPUs (AMD EPYC).", "Our DFT code, r²SCAN+rVV10+SOC single point with density of states (12 atoms, 72 k-points, 576-point k-mesh for the density of states): 26 s on 16 vCPUs (AMD EPYC).", "Together these used 59 vCPU-minutes."]}}